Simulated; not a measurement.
{"formula": "Mn2Co4GaGe", "space_group": "R-3m", "property": "plasma frequency and Fermi velocity", "method": {"name": "r²SCAN", "program": "The DFT code and BoltzTraP2 26.3.1", "known_error": "In our tests on 28 metals, its plasma frequencies missed the measured ones by 13% in the median and were mostly too high, most of all in the magnets Fe and FeSn, at 1.7 and 2.6 times the measured."}, "notes": ["BoltzTraP2 interpolated the bands from 1513 irreducible k-points. The sums over the Fermi surface are at 300 K, without spin–orbit coupling. The plasma frequency is Drude's, unscreened. All electrons are taken to have one mean free path λ, which isn't calculated. Correlations that make electrons heavier are left out.", "These are the figures of the magnetic order that is given, and can change much with that order.", "The remaining notes are on the crystal's structure and ground state.", "r²SCAN can give a metal moments that are too large, or that the real one lacks, and can choose the wrong order."], "structure": {"cell": {"a": 4.016, "c": 19.672}, "sites": [["Mn", "6c", 0, 0, 0.2513], ["Co", "6c", 0, 0, 0.1261], ["Co", "6c", 0, 0, 0.3762], ["Ga", "3a", 0, 0, 0], ["Ge", "3b", 0, 0, 0.5]], "relaxed_in": "r²SCAN", "starting_structure": "a calculated one from the Materials Project"}, "values": {"plasma_frequency_eV": 3.7, "rms_fermi_velocity_1e5_m_per_s": 3.62, "resistivity_times_mean_free_path_1e-16_ohm_m2": 14.2, "lowest_plasma_frequency_eV": 3.66, "highest_plasma_frequency_eV": 3.77, "resistivity_times_mean_free_path_along_best_axis_1e-16_ohm_m2": 13.9, "resistivity_times_mean_free_path_along_worst_axis_1e-16_ohm_m2": 14.4, "spin_polarisation_of_current_percent": 75}, "ground_state": {"method": "r²SCAN", "program": "dft", "energy_above_hull_meV_per_atom": 0, "magnetic_order": "ferromagnetic"}, "notes_on_the_results": {"notes": ["The plasma frequency is 3.66 eV in the ab plane and 3.77 along c, with a root mean square of 3.70.", "The resistivity times λ is 14.4 × 10⁻¹⁶ Ω m² in the ab plane and 13.9 along c, with a harmonic mean of 14.2.", "The mean plasma frequency is 3.46 eV for the majority spin and 1.31 eV for the minority spin, which add in squares. In these sums the two spins have 0.36 and 0.10 states per eV and atom, with root-mean-square velocities of 3.81 and 2.81 × 10⁵ m/s. With one relaxation time, the current's spin polarisation is 75%, in favour of the majority spin."]}, "run_times": {"this_property": ["r²SCAN single point with band energies, 10 runs (8 atoms, 864 k-points, spin-polarised): from 13 s (bands at 98 k-points) to 26 s (bands at 320 k-points) on 16 vCPUs (AMD EPYC), summing to 3.1 min.", "BoltzTraP2, band interpolation and Boltzmann transport, 4 runs (8 atoms, 12 bands): from 10 s (213 irreducible k-points) to 25 s (1,513 irreducible k-points) on 4 vCPUs (AMD EPYC), summing to 61 s.", "Together these used 54 vCPU-minutes."]}}